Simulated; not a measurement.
{"formula": "LuC2", "space_group": "I4/mmm", "property": "relaxed structure and ground state", "method": {"name": "RPBE", "program": "dft", "in_general": "The crystal is relaxed with density functional theory in a plane-wave PAW code, using RPBE, a GGA functional, with spin. DFT starts from a learned potential's guess (PET-MAD or PET-OMat) where that lies near the starting structure, and from the starting structure too where the guess goes far. A few collinear magnetic orders are tried wherever a moment survives, and the relaxation keeps the starting symmetry unless such an order lowers it. All this is at 0 K, for perfectly ordered crystals, without zero-point energy, spin–orbit coupling, a Hubbard U or long-range dispersion forces."}, "values": {"volume_Å3_per_atom": 13.23, "density_g_per_cm3": 8.33, "formation_energy_eV_per_atom": -0.117, "band_gap_eV": 0.0, "magnetic_order": "none"}, "structure": {"cell": {"a": 3.613, "c": 6.08}, "sites": [["Lu", "2a", 0, 0, 0], ["C", "4e", 0, 0, 0.3922]], "relaxed_in": "RPBE", "starting_structure": "a calculated one from the Materials Project", "before_relaxation": {"space_group": "I4/mmm", "cell": {"a": 3.566, "c": 6.058}, "sites": [["Lu", "2a", 0, 0, 0], ["C", "4e", 0, 0, 0.3921]]}}, "notes_on_the_results": {"notes": ["Relaxed LuC₂: space group I4/mmm, 3 atoms in the primitive cell, 13.23 Å³ per atom, 8.33 g/cm³", "Neighbours: Lu has 10 C (2 at 2.38 and 8 at 2.64 Å) and 4 Lu at 3.61 Å. C has 1 C at 1.31 Å and 5 Lu (1 at 2.38 and 4 at 2.64 Å).", "Formation energy: −0.117 eV per atom, from hcp Lu (space group P6_3/mmc) and graphite (space group P6_3/mmc).", "Magnetism: no moments. No lower state came from starting with parallel spins.", "Band gap (RPBE): none, so it is a metal. The density of states at the Fermi level, averaged over about 0.1 eV, is 0.24 per eV per atom."]}, "run_times": {"this_calculation": ["RPBE single point, 4 runs (3 atoms): from 4 s (245 k-points, spin-polarised) to 6 s (800 k-points, spin-polarised, light settings) on 4 vCPUs (AMD EPYC), summing to 19 s.", "RPBE relaxation, 2 runs (3 atoms, 6 steps): 8 s (972 k-points) and 20 s (5,488 k-points) on 4 vCPUs (AMD EPYC).", "RPBE single point with band energies (3 atoms, 1,152 k-points, bands at 463 k-points): 9 s on 4 vCPUs (AMD EPYC).", "Together these used 3.7 vCPU-minutes."]}}